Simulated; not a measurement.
{"material": "LaPd₅ on H-terminated diamond(110)", "family": "contacts to diamond", "design": {"semiconductor": "diamond", "face": "(110)", "contact": "LaPd5", "termination": "H"}, "name": "LaPd₅ on H-terminated diamond(110)", "semiconductor": "diamond", "semiconductor_face": "(110)", "contact": "LaPd5", "contact_structure": "relaxed from COD 1522597", "contact_space_group": "P6/mmm", "spin": "none, so any magnetic order is left out", "terminating_element": "H", "segregated_element": null, "method": "Periodic cells of alternating semiconductor and contact, each with two interfaces and its own orientation of the contact, which takes the strain. The learned potential PET-MAD chose each cell's endings and arrangement. Our DFT code then relaxed all but the semiconductor's middle in r²SCAN (PAW, 480 eV). A barrier joins r²SCAN's Fermi level to the bulk's HSE06 band edges through the electrostatic potential in that middle, with spin–orbit coupling in the valence edge. It and the interface energy are means of the cell's two interfaces. The interface energy is against the bulk semiconductor and the strained contact, whose strain energy is the learned potential's, at the chemical potentials given, which are in the middle of any range that is left free, and against the pure element for any added atoms. That with no reservoir has each cell at the potentials that favour it least, of those that the two crystals allow. A relaxation has settled once its forces are under 0.12 eV/Å and the next step promises under 0.03 eV, or once they are under 0.35 eV/Å and two steps have gained under 0.03 eV.", "check_against_measurements": {"summary": "This method failed its comparison with measurements on such contacts. Against published hole barriers of 38 contacts on bare or terminated diamond, it was 0.62 eV off (root mean square), and 0.31 eV too high on average. The difference between two contacts or terminations was 0.66 eV off, which ties with the 0.67 eV of predicting none. Compounds and interface energies are unchecked. That comparison came before terminated faces were made to keep their order, and a rerun of most of those cases was no better. The calculated gap is 5.30 eV, against a measured 5.47 (as quoted by Baumann and Nemanich, Journal of Applied Physics 83, 2072, 1998). So these values are this method's, and aren't known to be a real contact's.", "properties": {}}, "notes": ["every interface is clean and at 0 K; the search lets the outer 3 to 4 Å of each crystal mix, which for a reactive metal can take up most or all of the contact, as that may be only 11 Å thick", "the search is short and can miss the lowest arrangement, and the barriers have no image lowering or band bending", "the k-mesh is shifted to leave out the zone's centre, so states at a band's very edge aren't sampled; a negative barrier means that the Fermi level lies in the band, and its size is rough", "VASP supplied the band edges' small steps from the k-mesh to the true extrema, and the spin–orbit shift", "each face has one terminating atom for each of its outer atoms, and the search favoured arrangements that keep that layer on it under the contact"], "electron_barrier_eV": 4.49, "hole_barrier_eV": 0.81, "hse06_band_gap_eV": 5.3, "interface_energy_J_per_m2": 0.05, "interface_energy_with_no_reservoir_J_per_m2": 0.34, "values_are": "means over the cells", "cells_without_a_result": 0, "barrier_standard_error_eV": 0.1, "barrier_standard_error_is": "from the 0.14 eV by which such a contact's cells usually scatter", "chemical_potentials_against_the_elements_eV": {"C": 0.0, "La": -1.82, "Pd": -0.36}, "cells": [{"contact_face": "(10-12)", "contact_strains_percent": [3.9, -5.8], "area_angstrom2": 53.8, "formula": "C192H24La7Pd29", "electron_barrier_eV": 4.49, "hole_barrier_eV": 0.8, "interface_energy_J_per_m2": 0.02, "k_mesh": [6, 4, 1], "largest_force_eV_per_angstrom": 0.221, "relaxation_settled": true, "thickest_mixed_layer_angstrom": 0.0, "contact_atoms": 36, "contact_atoms_over_3.6_angstrom_from_the_semiconductors": 30, "structure_from_the_learned_potential": {"lattice_angstrom": [[5.035, 0.0, 0.0], [0.0, 10.682, 0.0], [-0.168, 2.999, 35.903]], "species": ["Pd", "Pd", "Pd", "La", "Pd", "Pd", "Pd", "Pd", "Pd", "La", "H", "H", "H", "H", "H", "H", "H", "H", "H", "H", "H", "H", "C", "C", "C", "C", "C", "C", "C", "C", "C", "C", "C", "C", "C", "C", "C", "C", "C", "C", "C", "C", "C", "C", "C", "C", "C", "C", "C", "C", "C", "C", "C", "C", "C", "C", "C", "C", "C", "C", "C", "C", "C", "C", "C", "C", "C", "C", "C", "C", "C", "C", "C", "C", "C", "C", "C", "C", "C", "C", "C", "C", "C", "C", "C", "C", "C", "C", "C", "C", "C", "C", "C", "C", "C", "C", "C", "C", "C", "C", "C", "C", "C", "C", "C", "C", "C", "C", "C", "C", "C", "C", "C", "C", "C", "C", "C", "C", "C", "C", "C", "C", "C", "C", "C", "C", "C", "C", "C", "C", "C", "C", "C", "C", "C", "C", "C", "C", "C", "C", "C", "C", "C", "C", "C", "C", "C", "C", "C", "C", "C", "C", "C", "C", "C", "C", "C", "C", "C", "C", "C", "C", "C", "C", "C", "C", "C", "C", "C", "C", "C", "C", "C", "C", "C", "C", "C", "C", "C", "C", "C", "C", "C", "C", "C", "C", "C", "C", "C", "C", "C", "C", "C", "C", "C", "C", "C", "C", "C", "C", "C", "C", "C", "C", "C", "C", "C", "C", "C", "C", "C", "C", "C", "C", "H", "H", "H", "H", "H", "H", "H", "H", "H", "H", "H", "H", "La", "Pd", "Pd", "Pd", "Pd", "Pd", "La", "Pd", "Pd", "Pd", "Pd", "Pd", "La", "Pd", "Pd", "Pd", "Pd", "Pd", "La", "Pd", "Pd", "Pd", "Pd", "Pd", "La", "Pd"], "cartesian_positions_angstrom": [[4.865, 4.275, -15.062], [2.352, 3.718, -14.821], [1.265, 8.53, -14.383], [3.789, 7.142, -14.063], [4.104, 1.864, -13.869], [1.271, 5.678, -13.178], [2.301, 10.695, -13.129], [4.853, 10.18, -12.729], [3.778, 4.432, -12.603], [1.294, 2.58, -12.442], [5.034, 10.346, -10.36], [3.778, 4.79, -10.367], [1.257, 4.79, -10.342], [2.528, 10.338, -10.337], [1.256, 8.326, -10.334], [0.002, 6.801, -10.324], [3.775, 1.201, -10.336], [3.782, 8.321, -10.326], [2.515, 6.8, -10.331], [2.574, 3.3, -10.294], [4.98, 3.296, -10.3], [1.258, 1.129, -10.282], [-0.0, 9.768, -9.414], [2.522, 9.76, -9.404], [-0.003, 6.212, -9.404], [1.257, 8.914, -9.41], [3.776, 1.79, -9.41], [2.522, 2.648, -9.401], [3.776, 5.361, -9.408], [3.782, 8.912, -9.407], [1.257, 5.364, -9.403], [1.256, 1.803, -9.406], [2.518, 6.21, -9.411], [5.028, 2.65, -9.402], [0.001, -0.001, -8.184], [3.775, 4.444, -8.182], [2.516, -0.004, -8.18], [1.255, 4.449, -8.177], [1.26, 8.005, -8.178], [3.776, 0.879, -8.177], [-0.003, 7.128, -8.18], [3.769, 8.003, -8.177], [5.034, 3.564, -8.173], [2.514, 7.117, -8.181], [2.513, 3.565, -8.173], [1.26, 0.884, -8.175], [5.036, 9.792, -6.918], [3.779, 5.34, -6.919], [1.259, 8.902, -6.922], [2.519, 9.791, -6.916], [1.258, 5.345, -6.918], [2.52, 6.233, -6.916], [5.032, 2.666, -6.919], [0.0, 6.235, -6.922], [3.772, 1.779, -6.921], [2.517, 2.672, -6.916], [3.777, 8.9, -6.923], [1.259, 1.781, -6.919], [3.78, 4.446, -5.663], [5.037, 10.682, -5.661], [1.258, 0.892, -5.663], [3.778, 0.889, -5.666], [1.258, 4.451, -5.663], [1.26, 8.016, -5.661], [0.002, 3.553, -5.66], [0.004, 7.12, -5.662], [2.516, 10.684, -5.662], [2.518, 3.561, -5.659], [3.782, 8.013, -5.662], [2.52, 7.125, -5.661], [3.776, 1.777, -4.406], [-0.0, 6.228, -4.405], [0.0, 2.666, -4.401], [5.037, 9.792, -4.405], [2.519, 2.669, -4.404], [2.52, 6.233, -4.406], [1.261, 1.779, -4.406], [1.262, 5.342, -4.405], [3.775, 5.339, -4.408], [3.779, 8.902, -4.403], [1.262, 8.904, -4.402], [2.521, 9.794, -4.405], [0.0, 7.121, -3.147], [3.777, 4.451, -3.147], [0.0, 0.0, -3.147], [3.777, 8.011, -3.147], [0.0, 3.561, -3.147], [3.777, 0.89, -3.147], [2.518, 7.121, -3.147], [1.259, 4.451, -3.147], [2.518, 0.0, -3.147], [1.259, 8.011, -3.147], [2.518, 3.561, -3.147], [1.259, 0.89, -3.147], [1.259, 8.902, -1.888], [0.0, 6.231, -1.888], [1.259, 1.78, -1.888], [0.0, 9.792, -1.888], [1.259, 5.341, -1.888], [0.0, 2.67, -1.888], [3.777, 8.902, -1.888], [2.518, 6.231, -1.888], [3.777, 1.78, -1.888], [2.518, 9.792, -1.888], [3.777, 5.341, -1.888], [2.518, 2.67, -1.888], [2.518, 0.0, -0.629], [1.259, 8.011, -0.629], [2.518, 3.561, -0.629], [1.259, 0.89, -0.629], [2.518, 7.121, -0.629], [1.259, 4.451, -0.629], [0.0, 0.0, -0.629], [3.777, 8.011, -0.629], [0.0, 3.561, -0.629], [3.777, 0.89, -0.629], [0.0, 7.121, -0.629], [3.777, 4.451, -0.629], [3.777, 1.78, 0.629], [2.518, 9.792, 0.629], [3.777, 5.341, 0.629], [2.518, 2.67, 0.629], [3.777, 8.902, 0.629], [2.518, 6.231, 0.629], [1.259, 1.78, 0.629], [0.0, 9.792, 0.629], [1.259, 5.341, 0.629], [0.0, 2.67, 0.629], [1.259, 8.902, 0.629], [0.0, 6.231, 0.629], [0.0, 3.561, 1.888], [3.777, 0.89, 1.888], [0.0, 7.121, 1.888], [3.777, 4.451, 1.888], [0.0, 0.0, 1.888], [3.777, 8.011, 1.888], [2.518, 3.561, 1.888], [1.259, 0.89, 1.888], [2.518, 7.121, 1.888], [1.259, 4.451, 1.888], [2.518, 0.0, 1.888], [1.259, 8.011, 1.888], [1.259, 5.341, 3.147], [0.0, 2.67, 3.147], [1.259, 8.902, 3.147], [0.0, 6.231, 3.147], [1.259, 1.78, 3.147], [0.0, 9.792, 3.147], [3.777, 5.341, 3.147], [2.518, 2.67, 3.147], [3.777, 8.902, 3.147], [2.518, 6.231, 3.147], [3.777, 1.78, 3.147], [2.518, 9.792, 3.147], [1.262, 0.891, 4.403], [1.26, 8.012, 4.405], [5.035, 3.562, 4.405], [0.001, 0.004, 4.402], [0.002, 7.122, 4.403], [3.778, 8.009, 4.403], [3.776, 0.891, 4.404], [2.519, -0.001, 4.406], [1.26, 4.45, 4.405], [2.518, 7.122, 4.404], [3.778, 4.456, 4.41], [2.521, 3.562, 4.404], [2.521, 9.787, 5.659], [5.04, 2.673, 5.664], [-0.0, 9.794, 5.656], [1.261, 1.778, 5.663], [3.78, 8.899, 5.659], [0.003, 6.233, 5.661], [1.258, 8.903, 5.662], [3.78, 1.783, 5.66], [2.519, 6.233, 5.661], [2.519, 2.67, 5.66], [3.778, 5.344, 5.668], [1.261, 5.341, 5.663], [2.522, 10.675, 6.916], [-0.001, 10.683, 6.912], [0.005, 3.561, 6.923], [1.263, 0.883, 6.916], [-0.003, 7.119, 6.921], [2.518, 7.118, 6.921], [3.779, 4.447, 6.919], [3.775, 0.892, 6.917], [3.775, 8.01, 6.918], [2.519, 3.558, 6.921], [1.258, 8.006, 6.912], [1.263, 4.452, 6.921], [1.259, 1.78, 8.171], [2.519, 6.222, 8.175], [3.776, 5.34, 8.177], [0.003, 9.79, 8.169], [2.515, 9.782, 8.174], [3.78, 1.787, 8.178], [-0.001, 6.219, 8.173], [1.26, 5.342, 8.182], [0.004, 2.667, 8.18], [1.256, 8.9, 8.172], [3.78, 8.906, 8.181], [2.518, 2.663, 8.183], [1.256, 7.981, 9.396], [5.027, 0.018, 9.4], [2.511, 7.124, 9.409], [2.525, 0.015, 9.402], [3.783, 4.428, 9.404], [3.767, 7.978, 9.4], [1.265, 4.429, 9.411], [2.524, 3.58, 9.41], [1.26, 0.86, 9.401], [3.775, 0.876, 9.406], [-0.006, 7.133, 9.399], [0.006, 3.576, 9.412], [1.259, 1.536, 10.277], [4.978, 10.05, 10.294], [2.571, 10.052, 10.3], [2.51, 6.535, 10.33], [1.264, 5.021, 10.331], [3.783, 5.019, 10.322], [3.78, 1.473, 10.328], [0.002, 6.542, 10.319], [1.26, 8.555, 10.334], [5.038, 2.998, 10.345], [2.526, 3.004, 10.356], [3.769, 8.546, 10.361], [1.212, 0.116, 12.441], [3.759, 8.953, 12.597], [2.688, 3.197, 12.727], [0.207, 2.676, 13.138], [1.236, 7.7, 13.174], [3.429, 0.831, 13.871], [3.751, 6.242, 14.07], [1.24, 4.843, 14.384], [0.161, 9.665, 14.814], [2.683, 9.089, 15.068], [3.622, 3.277, 15.227], [0.987, 7.197, 15.883], [1.154, 1.935, 16.007], [3.679, 0.407, 16.622], [2.549, 5.172, 16.838], [5.073, 4.876, 16.92], [1.184, 9.626, 17.312], [3.678, 2.847, 17.949], [3.682, 8.194, 17.957], [1.15, 6.75, 18.587], [4.851, 0.551, 19.05], [2.328, 0.791, 18.994], [3.693, 5.287, 19.276], [1.339, 9.177, 20.016], [1.177, 3.763, 19.9], [3.748, 2.423, 20.674]]}, "structure_relaxed_in_r2scan": {"lattice_angstrom": [[5.035, 0.0, 0.0], [0.0, 10.682, 0.0], [-0.16, 2.895, 36.026]], "species": ["Pd", "Pd", "Pd", "La", "Pd", "Pd", "Pd", "Pd", "Pd", "La", "H", "H", "H", "H", "H", "H", "H", "H", "H", "H", "H", "H", "C", "C", "C", "C", "C", "C", "C", "C", "C", "C", "C", "C", "C", "C", "C", "C", "C", "C", "C", "C", "C", "C", "C", "C", "C", "C", "C", "C", "C", "C", "C", "C", "C", "C", "C", "C", "C", "C", "C", "C", "C", "C", "C", "C", "C", "C", "C", "C", "C", "C", "C", "C", "C", "C", "C", "C", "C", "C", "C", "C", "C", "C", "C", "C", "C", "C", "C", "C", "C", "C", "C", "C", "C", "C", "C", "C", "C", "C", "C", "C", "C", "C", "C", "C", "C", "C", "C", "C", "C", "C", "C", "C", "C", "C", "C", "C", "C", "C", "C", "C", "C", "C", "C", "C", "C", "C", "C", "C", "C", "C", "C", "C", "C", "C", "C", "C", "C", "C", "C", "C", "C", "C", "C", "C", "C", "C", "C", "C", "C", "C", "C", "C", "C", "C", "C", "C", "C", "C", "C", "C", "C", "C", "C", "C", "C", "C", "C", "C", "C", "C", "C", "C", "C", "C", "C", "C", "C", "C", "C", "C", "C", "C", "C", "C", "C", "C", "C", "C", "C", "C", "C", "C", "C", "C", "C", "C", "C", "C", "C", "C", "C", "C", "C", "C", "C", "C", "C", "C", "C", "C", "C", "C", "H", "H", "H", "H", "H", "H", "H", "H", "H", "H", "H", "H", "La", "Pd", "Pd", "Pd", "Pd", "Pd", "La", "Pd", "Pd", "Pd", "Pd", "Pd", "La", "Pd", "Pd", "Pd", "Pd", "Pd", "La", "Pd", "Pd", "Pd", "Pd", "Pd", "La", "Pd"], "cartesian_positions_angstrom": [[4.937, 4.267, -15.076], [2.415, 3.805, -14.924], [1.231, 8.574, -14.448], [3.784, 7.162, -14.147], [4.09, 1.866, -13.99], [1.307, 5.758, -13.241], [2.167, 10.804, -13.234], [4.727, 10.165, -12.751], [3.798, 4.445, -12.652], [1.291, 2.596, -12.548], [5.033, 10.348, -10.363], [3.77, 4.794, -10.373], [1.252, 4.796, -10.355], [2.517, 10.34, -10.354], [1.258, 8.328, -10.349], [0.003, 6.802, -10.348], [3.775, 1.195, -10.341], [3.775, 8.329, -10.349], [2.51, 6.796, -10.351], [2.563, 3.285, -10.315], [4.986, 3.28, -10.319], [1.257, 1.151, -10.312], [-0.0, 9.767, -9.424], [2.517, 9.765, -9.421], [-0.003, 6.217, -9.424], [1.258, 8.913, -9.426], [3.775, 1.789, -9.42], [2.521, 2.648, -9.416], [3.774, 5.366, -9.422], [3.777, 8.912, -9.424], [1.256, 5.366, -9.417], [1.256, 1.799, -9.42], [2.515, 6.216, -9.425], [5.028, 2.649, -9.415], [-0.0, -0.001, -8.194], [3.774, 4.45, -8.193], [2.517, -0.002, -8.191], [1.255, 4.45, -8.19], [1.256, 8.008, -8.19], [3.776, 0.882, -8.185], [-0.004, 7.124, -8.192], [3.771, 8.008, -8.189], [5.033, 3.565, -8.186], [2.513, 7.121, -8.191], [2.513, 3.564, -8.187], [1.258, 0.885, -8.185], [5.035, 9.79, -6.928], [3.777, 5.342, -6.926], [1.259, 8.899, -6.928], [2.517, 9.791, -6.926], [1.26, 5.342, -6.926], [2.518, 6.235, -6.927], [5.034, 2.671, -6.926], [0.001, 6.234, -6.928], [3.774, 1.779, -6.927], [2.515, 2.673, -6.923], [3.776, 8.899, -6.928], [1.257, 1.779, -6.926], [3.779, 4.449, -5.668], [5.035, 10.68, -5.668], [1.257, 0.889, -5.668], [3.775, 0.888, -5.669], [1.258, 4.451, -5.668], [1.261, 8.012, -5.667], [0.002, 3.558, -5.667], [0.003, 7.12, -5.666], [2.515, 10.68, -5.666], [2.518, 3.561, -5.664], [3.78, 8.012, -5.668], [2.521, 7.122, -5.667], [3.777, 1.779, -4.409], [0.0, 6.229, -4.406], [0.0, 2.671, -4.407], [5.037, 9.792, -4.407], [2.518, 2.671, -4.405], [2.519, 6.232, -4.408], [1.26, 1.78, -4.409], [1.26, 5.339, -4.408], [3.776, 5.338, -4.409], [3.779, 8.9, -4.408], [1.26, 8.901, -4.407], [2.52, 9.791, -4.406], [0.0, 7.121, -3.147], [3.777, 4.451, -3.147], [0.0, 0.0, -3.147], [3.777, 8.011, -3.147], [0.0, 3.561, -3.147], [3.777, 0.89, -3.147], [2.518, 7.121, -3.147], [1.259, 4.451, -3.147], [2.518, 0.0, -3.147], [1.259, 8.011, -3.147], [2.518, 3.561, -3.147], [1.259, 0.89, -3.147], [1.259, 8.902, -1.888], [0.0, 6.231, -1.888], [1.259, 1.78, -1.888], [0.0, 9.792, -1.888], [1.259, 5.341, -1.888], [0.0, 2.67, -1.888], [3.777, 8.902, -1.888], [2.518, 6.231, -1.888], [3.777, 1.78, -1.888], [2.518, 9.792, -1.888], [3.777, 5.341, -1.888], [2.518, 2.67, -1.888], [2.518, 0.0, -0.629], [1.259, 8.011, -0.629], [2.518, 3.561, -0.629], [1.259, 0.89, -0.629], [2.518, 7.121, -0.629], [1.259, 4.451, -0.629], [0.0, 0.0, -0.629], [3.777, 8.011, -0.629], [0.0, 3.561, -0.629], [3.777, 0.89, -0.629], [0.0, 7.121, -0.629], [3.777, 4.451, -0.629], [3.777, 1.78, 0.629], [2.518, 9.792, 0.629], [3.777, 5.341, 0.629], [2.518, 2.67, 0.629], [3.777, 8.902, 0.629], [2.518, 6.231, 0.629], [1.259, 1.78, 0.629], [0.0, 9.792, 0.629], [1.259, 5.341, 0.629], [0.0, 2.67, 0.629], [1.259, 8.902, 0.629], [0.0, 6.231, 0.629], [0.0, 3.561, 1.888], [3.777, 0.89, 1.888], [0.0, 7.121, 1.888], [3.777, 4.451, 1.888], [0.0, 0.0, 1.888], [3.777, 8.011, 1.888], [2.518, 3.561, 1.888], [1.259, 0.89, 1.888], [2.518, 7.121, 1.888], [1.259, 4.451, 1.888], [2.518, 0.0, 1.888], [1.259, 8.011, 1.888], [1.259, 5.341, 3.147], [0.0, 2.67, 3.147], [1.259, 8.902, 3.147], [0.0, 6.231, 3.147], [1.259, 1.78, 3.147], [0.0, 9.792, 3.147], [3.777, 5.341, 3.147], [2.518, 2.67, 3.147], [3.777, 8.902, 3.147], [2.518, 6.231, 3.147], [3.777, 1.78, 3.147], [2.518, 9.792, 3.147], [1.259, 0.89, 4.407], [1.261, 8.013, 4.408], [5.035, 3.56, 4.407], [0.001, -0.0, 4.405], [0.002, 7.122, 4.408], [3.777, 8.01, 4.406], [3.776, 0.889, 4.406], [2.517, -0.002, 4.408], [1.259, 4.451, 4.407], [2.518, 7.12, 4.408], [3.778, 4.454, 4.409], [2.519, 3.562, 4.406], [2.52, 9.789, 5.666], [5.039, 2.671, 5.665], [0.0, 9.793, 5.664], [1.26, 1.78, 5.666], [3.779, 8.902, 5.665], [0.002, 6.23, 5.666], [1.259, 8.904, 5.667], [3.78, 1.781, 5.666], [2.52, 6.23, 5.667], [2.519, 2.669, 5.663], [3.779, 5.341, 5.67], [1.261, 5.34, 5.667], [2.519, 10.68, 6.922], [-0.0, 10.683, 6.922], [0.005, 3.56, 6.923], [1.261, 0.889, 6.924], [-0.0, 7.12, 6.925], [2.518, 7.12, 6.924], [3.778, 4.447, 6.924], [3.775, 0.891, 6.924], [3.776, 8.01, 6.923], [2.518, 3.558, 6.922], [1.259, 8.01, 6.921], [1.262, 4.453, 6.926], [1.257, 1.785, 8.183], [2.519, 6.227, 8.182], [3.776, 5.341, 8.184], [0.001, 9.789, 8.182], [2.516, 9.786, 8.182], [3.778, 1.784, 8.184], [0.0, 6.226, 8.183], [1.261, 5.342, 8.19], [-0.001, 2.67, 8.187], [1.258, 8.903, 8.185], [3.777, 8.903, 8.19], [2.518, 2.667, 8.186], [1.259, 7.987, 9.409], [5.029, 0.021, 9.412], [2.516, 7.133, 9.414], [2.521, 0.017, 9.414], [3.779, 4.427, 9.412], [3.773, 7.984, 9.414], [1.26, 4.428, 9.419], [2.518, 3.576, 9.419], [1.258, 0.868, 9.416], [3.774, 0.879, 9.419], [-0.0, 7.138, 9.411], [0.003, 3.575, 9.423], [1.257, 1.52, 10.305], [4.985, 10.068, 10.314], [2.562, 10.067, 10.318], [2.509, 6.546, 10.335], [1.26, 5.016, 10.341], [3.773, 5.014, 10.334], [3.773, 1.473, 10.34], [0.005, 6.556, 10.336], [1.256, 8.559, 10.346], [5.039, 3.0, 10.357], [2.523, 3.0, 10.362], [3.77, 8.563, 10.362], [1.211, 0.11, 12.538], [3.739, 8.941, 12.636], [2.812, 3.23, 12.737], [0.337, 2.588, 13.217], [1.194, 7.636, 13.223], [3.448, 0.848, 13.974], [3.752, 6.232, 14.125], [1.269, 4.822, 14.431], [0.082, 9.588, 14.909], [2.595, 9.131, 15.057], [3.657, 3.304, 15.249], [0.999, 7.171, 15.939], [1.154, 1.898, 16.165], [3.638, 0.329, 16.713], [2.645, 5.204, 16.845], [5.177, 4.774, 16.974], [1.188, 9.587, 17.369], [3.683, 2.809, 18.004], [3.69, 8.147, 18.003], [1.156, 6.708, 18.637], [4.748, 0.426, 19.152], [2.217, 0.828, 19.042], [3.739, 5.284, 19.294], [1.336, 9.121, 20.068], [1.191, 3.715, 19.845], [3.726, 2.308, 20.761]]}}, {"contact_face": "(20-21)", "contact_strains_percent": [6.1, -5.8], "area_angstrom2": 53.8, "formula": "C180H24La7Pd30", "electron_barrier_eV": 4.49, "hole_barrier_eV": 0.81, "interface_energy_J_per_m2": 0.07, "k_mesh": [6, 4, 1], "largest_force_eV_per_angstrom": 0.331, "relaxation_settled": true, "thickest_mixed_layer_angstrom": 0.0, "contact_atoms": 37, "contact_atoms_over_3.6_angstrom_from_the_semiconductors": 32, "structure_from_the_learned_potential": {"lattice_angstrom": [[-5.035, 0.0, 0.0], [-2.518, -10.682, 0.0], [-0.091, -3.232, 34.902]], "species": ["Pd", "Pd", "Pd", "La", "Pd", "Pd", "Pd", "Pd", "Pd", "La", "H", "H", "H", "H", "H", "H", "H", "H", "H", "H", "H", "H", "C", "C", "C", "C", "C", "C", "C", "C", "C", "C", "C", "C", "C", "C", "C", "C", "C", "C", "C", "C", "C", "C", "C", "C", "C", "C", "C", "C", "C", "C", "C", "C", "C", "C", "C", "C", "C", "C", "C", "C", "C", "C", "C", "C", "C", "C", "C", "C", "C", "C", "C", "C", "C", "C", "C", "C", "C", "C", "C", "C", "C", "C", "C", "C", "C", "C", "C", "C", "C", "C", "C", "C", "C", "C", "C", "C", "C", "C", "C", "C", "C", "C", "C", "C", "C", "C", "C", "C", "C", "C", "C", "C", "C", "C", "C", "C", "C", "C", "C", "C", "C", "C", "C", "C", "C", "C", "C", "C", "C", "C", "C", "C", "C", "C", "C", "C", "C", "C", "C", "C", "C", "C", "C", "C", "C", "C", "C", "C", "C", "C", "C", "C", "C", "C", "C", "C", "C", "C", "C", "C", "C", "C", "C", "C", "C", "C", "C", "C", "C", "C", "C", "C", "C", "C", "C", "C", "C", "C", "C", "C", "C", "C", "C", "C", "C", "C", "C", "C", "C", "C", "C", "C", "C", "C", "C", "C", "C", "C", "C", "C", "H", "H", "H", "H", "H", "H", "H", "H", "H", "H", "H", "H", "La", "Pd", "Pd", "Pd", "Pd", "Pd", "La", "Pd", "Pd", "Pd", "Pd", "Pd", "La", "Pd", "Pd", "Pd", "Pd", "Pd", "La", "Pd", "Pd", "Pd", "Pd", "Pd", "La", "Pd", "Pd"], "cartesian_positions_angstrom": [[-4.077, -5.507, -14.978], [-7.379, -10.69, -14.745], [-3.763, -2.673, -14.668], [-6.309, -7.353, -14.037], [-1.202, -1.959, -13.261], [-2.248, -4.528, -13.243], [-3.957, -9.69, -12.829], [-4.804, -4.224, -12.686], [-3.779, -6.884, -12.639], [-3.673, -0.919, -12.363], [-3.783, -9.445, -10.367], [-5.051, -3.891, -10.359], [-3.774, -5.9, -10.346], [-5.025, -7.433, -10.334], [-6.302, -5.907, -10.343], [-2.514, -3.885, -10.349], [-6.296, -9.46, -10.332], [-2.534, -7.436, -10.33], [-1.263, -2.367, -10.329], [-0.069, -0.266, -10.299], [-3.78, -2.433, -10.284], [-2.44, -0.242, -10.286], [-5.035, -8.027, -9.411], [-6.302, -5.323, -9.416], [-3.782, -8.885, -9.41], [-2.526, -8.029, -9.406], [-3.78, -5.316, -9.41], [-3.776, -1.754, -9.409], [-2.521, -4.465, -9.417], [-6.298, -8.874, -9.401], [-5.045, -0.911, -9.403], [-5.042, -4.474, -9.416], [-1.262, -1.771, -9.407], [-2.51, -0.905, -9.403], [-3.778, -9.798, -8.179], [-5.035, -3.563, -8.18], [-2.519, -3.558, -8.18], [-6.296, -9.793, -8.174], [-2.518, -7.113, -8.177], [-5.04, -7.114, -8.18], [-6.296, -6.23, -8.183], [-3.78, -6.236, -8.183], [-2.518, -10.679, -8.172], [-3.78, -2.675, -8.175], [-1.257, -2.68, -8.177], [-5.038, -10.678, -8.169], [-2.521, -8.008, -6.919], [-5.035, -4.453, -6.915], [-3.777, -8.902, -6.917], [-6.296, -5.342, -6.92], [-2.519, -4.45, -6.92], [-6.296, -8.897, -6.915], [-3.776, -5.342, -6.923], [-5.036, -8.01, -6.92], [-1.26, -1.782, -6.919], [-2.518, -0.89, -6.913], [-3.776, -1.781, -6.916], [-5.036, -0.892, -6.914], [-3.776, -6.229, -5.665], [-2.518, -7.119, -5.662], [-6.293, -6.23, -5.663], [-5.034, -3.562, -5.661], [-1.256, -2.672, -5.665], [-6.293, -9.789, -5.661], [-2.516, -3.56, -5.664], [-5.035, -7.12, -5.665], [-3.774, -9.795, -5.662], [-5.036, -10.681, -5.66], [-3.777, -2.672, -5.662], [-2.513, -10.683, -5.66], [-3.775, -5.343, -4.406], [-6.294, -5.34, -4.406], [-1.26, -1.784, -4.407], [-2.52, -8.01, -4.407], [-2.518, -0.891, -4.406], [-5.034, -8.009, -4.408], [-3.777, -1.782, -4.407], [-3.777, -8.902, -4.406], [-5.033, -4.452, -4.407], [-2.518, -4.45, -4.406], [-6.295, -8.898, -4.405], [-5.036, -0.892, -4.406], [0.0, 0.0, -3.147], [-1.259, -2.67, -3.147], [-2.518, -7.121, -3.147], [-3.777, -9.792, -3.147], [-2.518, 0.0, -3.147], [-3.777, -2.67, -3.147], [-5.036, -7.121, -3.147], [-6.294, -9.792, -3.147], [-5.036, -3.561, -3.147], [-6.294, -6.231, -3.147], [-2.518, -3.561, -3.147], [-3.777, -6.231, -3.147], [-6.294, -8.902, -1.888], [-5.036, -0.89, -1.888], [-1.259, -5.341, -1.888], [-2.518, -8.011, -1.888], [-3.777, -8.902, -1.888], [-2.518, -0.89, -1.888], [-3.777, -5.341, -1.888], [-5.036, -8.011, -1.888], [-3.777, -1.78, -1.888], [-5.036, -4.451, -1.888], [-1.259, -1.78, -1.888], [-2.518, -4.451, -1.888], [-5.036, -7.121, -0.629], [-6.294, -9.792, -0.629], [-5.036, -3.561, -0.629], [-6.294, -6.231, -0.629], [-2.518, -7.121, -0.629], [-3.777, -9.792, -0.629], [-2.518, -3.561, -0.629], [-3.777, -6.231, -0.629], [-2.518, 0.0, -0.629], [-3.777, -2.67, -0.629], [0.0, 0.0, -0.629], [-1.259, -2.67, -0.629], [-3.777, -5.341, 0.629], [-5.036, -8.011, 0.629], [-3.777, -1.78, 0.629], [-5.036, -4.451, 0.629], [-6.294, -5.341, 0.629], [-2.518, -8.011, 0.629], [-1.259, -1.78, 0.629], [-2.518, -4.451, 0.629], [-3.777, -8.902, 0.629], [-2.518, -0.89, 0.629], [-6.294, -8.902, 0.629], [-5.036, -0.89, 0.629], [-2.518, -3.561, 1.888], [-3.777, -6.231, 1.888], [-2.518, 0.0, 1.888], [-3.777, -2.67, 1.888], [-5.036, -3.561, 1.888], [-6.294, -6.231, 1.888], [0.0, 0.0, 1.888], [-1.259, -2.67, 1.888], [-2.518, -7.121, 1.888], [-3.777, -9.792, 1.888], [-5.036, -7.121, 1.888], [-6.294, -9.792, 1.888], [-1.259, -1.78, 3.147], [-2.518, -4.451, 3.147], [-3.777, -8.902, 3.147], [-2.518, -0.89, 3.147], [-3.777, -1.78, 3.147], [-5.036, -4.451, 3.147], [-6.294, -8.902, 3.147], [-5.036, -0.89, 3.147], [-1.259, -5.341, 3.147], [-2.518, -8.011, 3.147], [-3.777, -5.341, 3.147], [-5.036, -8.011, 3.147], [-2.518, -3.56, 4.405], [-5.037, -7.12, 4.407], [-5.035, -10.681, 4.404], [-3.777, -9.79, 4.407], [-1.26, -2.67, 4.404], [-2.519, -10.681, 4.404], [-5.037, -3.56, 4.406], [-6.294, -9.794, 4.405], [-3.777, -2.672, 4.405], [-2.519, -7.12, 4.408], [-6.296, -6.23, 4.409], [-3.778, -6.23, 4.408], [-2.519, -0.892, 5.657], [-6.297, -8.904, 5.662], [-3.778, -8.901, 5.665], [-5.039, -8.01, 5.664], [-1.257, -1.781, 5.66], [-5.034, -0.889, 5.66], [-5.035, -4.449, 5.664], [-3.778, -1.783, 5.661], [-2.518, -8.009, 5.665], [-2.517, -4.447, 5.664], [-3.775, -5.341, 5.666], [-1.259, -5.341, 5.668], [-5.037, -10.682, 6.913], [-2.519, -10.679, 6.916], [-3.78, -9.796, 6.921], [-6.294, -9.795, 6.922], [-5.037, -7.119, 6.923], [-3.779, -6.234, 6.925], [-1.258, -2.672, 6.92], [-3.776, -2.672, 6.919], [-2.521, -7.119, 6.928], [-6.297, -6.238, 6.925], [-5.036, -3.558, 6.924], [-2.517, -3.558, 6.926], [-2.509, -0.908, 8.145], [-6.294, -8.878, 8.147], [-5.041, -0.91, 8.147], [-1.262, -5.324, 8.153], [-5.035, -8.028, 8.153], [-2.518, -8.03, 8.156], [-3.777, -8.88, 8.149], [-3.776, -5.324, 8.159], [-1.258, -1.767, 8.153], [-5.038, -4.475, 8.152], [-2.518, -4.472, 8.155], [-3.774, -1.756, 8.155], [-2.451, -0.26, 9.035], [-3.765, -2.422, 9.037], [-0.059, -0.259, 9.039], [-5.039, -7.447, 9.081], [-3.773, -5.916, 9.08], [-5.051, -3.891, 9.077], [-2.504, -3.891, 9.085], [-6.299, -5.913, 9.089], [-6.294, -9.45, 9.088], [-1.265, -2.353, 9.089], [-3.777, -9.443, 9.09], [-2.514, -7.445, 9.089], [-3.757, -0.877, 11.173], [-2.347, -8.191, 11.49], [-1.331, -5.517, 11.479], [-1.566, -2.712, 11.666], [-3.805, -10.461, 12.055], [-4.828, -7.875, 12.068], [-3.869, -5.049, 12.859], [-6.36, -9.754, 13.46], [-4.93, -1.728, 13.551], [-1.636, -6.918, 13.792], [-2.397, -1.416, 14.049], [-1.36, -4.045, 14.068], [-3.855, -8.975, 14.82], [-3.851, -3.291, 15.47], [-4.933, -5.862, 15.589], [-4.148, -0.412, 15.843], [-2.41, -5.596, 16.093], [-6.377, -8.202, 16.192], [-1.346, -2.482, 16.863], [-3.861, -7.451, 17.526], [-4.923, -10.06, 17.616], [-4.128, -4.544, 17.875], [-2.41, -9.778, 18.141], [-3.857, -1.67, 18.25], [-6.379, -6.67, 18.888], [-1.369, -0.918, 19.655], [-2.422, -3.526, 19.711]]}, "structure_relaxed_in_r2scan": {"lattice_angstrom": [[-5.035, 0.0, 0.0], [-2.518, -10.682, 0.0], [-0.067, -3.197, 35.141]], "species": ["Pd", "Pd", "Pd", "La", "Pd", "Pd", "Pd", "Pd", "Pd", "La", "H", "H", "H", "H", "H", "H", "H", "H", "H", "H", "H", "H", "C", "C", "C", "C", "C", "C", "C", "C", "C", "C", "C", "C", "C", "C", "C", "C", "C", "C", "C", "C", "C", "C", "C", "C", "C", "C", "C", "C", "C", "C", "C", "C", "C", "C", "C", "C", "C", "C", "C", "C", "C", "C", "C", "C", "C", "C", "C", "C", "C", "C", "C", "C", "C", "C", "C", "C", "C", "C", "C", "C", "C", "C", "C", "C", "C", "C", "C", "C", "C", "C", "C", "C", "C", "C", "C", "C", "C", "C", "C", "C", "C", "C", "C", "C", "C", "C", "C", "C", "C", "C", "C", "C", "C", "C", "C", "C", "C", "C", "C", "C", "C", "C", "C", "C", "C", "C", "C", "C", "C", "C", "C", "C", "C", "C", "C", "C", "C", "C", "C", "C", "C", "C", "C", "C", "C", "C", "C", "C", "C", "C", "C", "C", "C", "C", "C", "C", "C", "C", "C", "C", "C", "C", "C", "C", "C", "C", "C", "C", "C", "C", "C", "C", "C", "C", "C", "C", "C", "C", "C", "C", "C", "C", "C", "C", "C", "C", "C", "C", "C", "C", "C", "C", "C", "C", "C", "C", "C", "C", "C", "C", "H", "H", "H", "H", "H", "H", "H", "H", "H", "H", "H", "H", "La", "Pd", "Pd", "Pd", "Pd", "Pd", "La", "Pd", "Pd", "Pd", "Pd", "Pd", "La", "Pd", "Pd", "Pd", "Pd", "Pd", "La", "Pd", "Pd", "Pd", "Pd", "Pd", "La", "Pd", "Pd"], "cartesian_positions_angstrom": [[-4.082, -5.46, -15.156], [-7.433, -10.731, -14.929], [-3.761, -2.656, -14.785], [-6.323, -7.309, -14.241], [-1.227, -1.976, -13.411], [-2.184, -4.552, -13.449], [-3.952, -9.695, -12.976], [-4.74, -4.185, -12.798], [-3.795, -6.877, -12.85], [-3.69, -0.845, -12.539], [-3.784, -9.447, -10.366], [-5.042, -3.9, -10.361], [-3.779, -5.902, -10.354], [-5.026, -7.437, -10.347], [-6.296, -5.907, -10.348], [-2.52, -3.902, -10.352], [-6.297, -9.448, -10.35], [-2.537, -7.442, -10.344], [-1.262, -2.366, -10.338], [-0.056, -0.289, -10.319], [-3.781, -2.395, -10.321], [-2.464, -0.273, -10.309], [-5.037, -8.024, -9.422], [-6.299, -5.326, -9.422], [-3.783, -8.881, -9.421], [-2.527, -8.027, -9.419], [-3.78, -5.326, -9.422], [-3.779, -1.756, -9.424], [-2.523, -4.472, -9.419], [-6.299, -8.874, -9.414], [-5.045, -0.912, -9.414], [-5.039, -4.474, -9.421], [-1.263, -1.773, -9.418], [-2.514, -0.908, -9.413], [-3.777, -9.795, -8.191], [-5.034, -3.562, -8.19], [-2.52, -3.56, -8.187], [-6.298, -9.792, -8.186], [-2.519, -7.118, -8.187], [-5.039, -7.115, -8.19], [-6.297, -6.229, -8.187], [-3.778, -6.231, -8.189], [-2.519, -10.68, -8.184], [-3.778, -2.672, -8.187], [-1.259, -2.68, -8.186], [-5.039, -10.676, -8.184], [-2.518, -8.012, -6.925], [-5.034, -4.453, -6.923], [-3.777, -8.903, -6.927], [-6.294, -5.342, -6.922], [-2.517, -4.451, -6.922], [-6.291, -8.898, -6.923], [-3.775, -5.343, -6.923], [-5.032, -8.007, -6.927], [-1.258, -1.783, -6.927], [-2.516, -0.889, -6.924], [-3.772, -1.783, -6.922], [-5.032, -0.892, -6.923], [-3.774, -6.231, -5.664], [-2.514, -7.121, -5.666], [-6.292, -6.23, -5.665], [-5.032, -3.564, -5.664], [-1.254, -2.672, -5.67], [-6.294, -9.789, -5.665], [-2.514, -3.559, -5.665], [-5.034, -7.12, -5.669], [-3.771, -9.793, -5.668], [-5.035, -10.679, -5.667], [-3.774, -2.671, -5.664], [-2.513, -10.686, -5.663], [-3.774, -5.343, -4.405], [-6.295, -5.342, -4.406], [-1.258, -1.787, -4.409], [-2.518, -8.012, -4.406], [-2.513, -0.889, -4.408], [-5.034, -8.008, -4.409], [-3.774, -1.78, -4.406], [-3.777, -8.903, -4.408], [-5.034, -4.454, -4.405], [-2.518, -4.451, -4.406], [-6.292, -8.9, -4.406], [-5.036, -0.894, -4.404], [0.0, 0.0, -3.147], [-1.259, -2.67, -3.147], [-2.518, -7.121, -3.147], [-3.777, -9.792, -3.147], [-2.518, 0.0, -3.147], [-3.777, -2.67, -3.147], [-5.036, -7.121, -3.147], [-6.294, -9.792, -3.147], [-5.036, -3.561, -3.147], [-6.294, -6.231, -3.147], [-2.518, -3.561, -3.147], [-3.777, -6.231, -3.147], [-6.294, -8.902, -1.888], [-5.036, -0.89, -1.888], [-1.259, -5.341, -1.888], [-2.518, -8.011, -1.888], [-3.777, -8.902, -1.888], [-2.518, -0.89, -1.888], [-3.777, -5.341, -1.888], [-5.036, -8.011, -1.888], [-3.777, -1.78, -1.888], [-5.036, -4.451, -1.888], [-1.259, -1.78, -1.888], [-2.518, -4.451, -1.888], [-5.036, -7.121, -0.629], [-6.294, -9.792, -0.629], [-5.036, -3.561, -0.629], [-6.294, -6.231, -0.629], [-2.518, -7.121, -0.629], [-3.777, -9.792, -0.629], [-2.518, -3.561, -0.629], [-3.777, -6.231, -0.629], [-2.518, 0.0, -0.629], [-3.777, -2.67, -0.629], [0.0, 0.0, -0.629], [-1.259, -2.67, -0.629], [-3.777, -5.341, 0.629], [-5.036, -8.011, 0.629], [-3.777, -1.78, 0.629], [-5.036, -4.451, 0.629], [-6.294, -5.341, 0.629], [-2.518, -8.011, 0.629], [-1.259, -1.78, 0.629], [-2.518, -4.451, 0.629], [-3.777, -8.902, 0.629], [-2.518, -0.89, 0.629], [-6.294, -8.902, 0.629], [-5.036, -0.89, 0.629], [-2.518, -3.561, 1.888], [-3.777, -6.231, 1.888], [-2.518, 0.0, 1.888], [-3.777, -2.67, 1.888], [-5.036, -3.561, 1.888], [-6.294, -6.231, 1.888], [0.0, 0.0, 1.888], [-1.259, -2.67, 1.888], [-2.518, -7.121, 1.888], [-3.777, -9.792, 1.888], [-5.036, -7.121, 1.888], [-6.294, -9.792, 1.888], [-1.259, -1.78, 3.147], [-2.518, -4.451, 3.147], [-3.777, -8.902, 3.147], [-2.518, -0.89, 3.147], [-3.777, -1.78, 3.147], [-5.036, -4.451, 3.147], [-6.294, -8.902, 3.147], [-5.036, -0.89, 3.147], [-1.259, -5.341, 3.147], [-2.518, -8.011, 3.147], [-3.777, -5.341, 3.147], [-5.036, -8.011, 3.147], [-2.517, -3.561, 4.407], [-5.036, -7.123, 4.408], [-5.034, -10.68, 4.404], [-3.777, -9.788, 4.408], [-1.26, -2.67, 4.405], [-2.519, -10.679, 4.404], [-5.037, -3.56, 4.407], [-6.294, -9.792, 4.404], [-3.776, -2.671, 4.404], [-2.517, -7.122, 4.408], [-6.294, -6.23, 4.408], [-3.777, -6.231, 4.407], [-2.518, -0.89, 5.66], [-6.295, -8.905, 5.664], [-3.777, -8.901, 5.668], [-5.037, -8.011, 5.668], [-1.258, -1.78, 5.66], [-5.035, -0.887, 5.662], [-5.034, -4.45, 5.666], [-3.778, -1.781, 5.661], [-2.517, -8.009, 5.67], [-2.521, -4.449, 5.668], [-3.777, -5.345, 5.669], [-1.26, -5.341, 5.668], [-5.036, -10.679, 6.92], [-2.519, -10.677, 6.924], [-3.778, -9.792, 6.932], [-6.295, -9.796, 6.93], [-5.036, -7.121, 6.932], [-3.778, -6.234, 6.933], [-1.26, -2.673, 6.924], [-3.778, -2.672, 6.921], [-2.519, -7.118, 6.933], [-6.294, -6.237, 6.928], [-5.037, -3.557, 6.928], [-2.518, -3.557, 6.931], [-2.513, -0.91, 8.153], [-6.298, -8.877, 8.154], [-5.04, -0.909, 8.157], [-1.261, -5.33, 8.157], [-5.039, -8.027, 8.163], [-2.52, -8.023, 8.164], [-3.779, -8.876, 8.158], [-3.776, -5.329, 8.168], [-1.259, -1.768, 8.159], [-5.037, -4.478, 8.15], [-2.518, -4.474, 8.155], [-3.777, -1.758, 8.158], [-2.466, -0.281, 9.053], [-3.773, -2.404, 9.049], [-0.048, -0.284, 9.061], [-5.043, -7.446, 9.089], [-3.773, -5.918, 9.088], [-5.05, -3.9, 9.08], [-2.506, -3.898, 9.088], [-6.298, -5.91, 9.09], [-6.3, -9.446, 9.093], [-1.26, -2.353, 9.091], [-3.779, -9.448, 9.093], [-2.515, -7.439, 9.093], [-3.735, -0.956, 11.258], [-2.316, -8.228, 11.533], [-1.356, -5.574, 11.583], [-1.506, -2.775, 11.693], [-3.794, -10.473, 12.109], [-4.793, -7.909, 12.15], [-3.879, -5.169, 12.969], [-6.365, -9.798, 13.487], [-4.989, -1.718, 13.644], [-1.635, -6.999, 13.883], [-2.451, -1.47, 14.032], [-1.363, -4.049, 14.116], [-3.866, -9.093, 14.938], [-3.872, -3.312, 15.497], [-4.972, -5.862, 15.681], [-4.082, -0.423, 15.913], [-2.448, -5.613, 16.085], [-6.376, -8.205, 16.282], [-1.359, -2.48, 16.927], [-3.848, -7.448, 17.575], [-4.97, -10.028, 17.77], [-4.087, -4.544, 17.935], [-2.457, -9.798, 18.175], [-3.869, -1.653, 18.354], [-6.371, -6.552, 18.902], [-1.377, -0.914, 19.747], [-2.446, -3.497, 19.807]]}}], "notes_on_the_results": {"notes": ["the search could add or remove atoms at the chemical potentials given, as if from a reservoir, and the interface energy includes what that gained; had the two crystals been their only source, with pure elements left over, the same cells would give 0.34 J/m², or less if those elements reacted in turn"]}, "run_times": ["structure search with the learned potential PET-MAD, 2 runs (241 to 252 atoms): 1,210 to 1,739 s each on 16 vCPUs (AMD EPYC, Intel Xeon).", "r²SCAN relaxation in our DFT code, 2 runs (241 to 252 atoms): 431 to 1,110 s each on 16 vCPUs (AMD EPYC, Intel Xeon).", "r²SCAN single point in our DFT code, 2 runs (241 to 252 atoms): 1,489 to 1,527 s each on 16 vCPUs (AMD EPYC, Intel Xeon)."]}